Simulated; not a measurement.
{"title": "On β-ZrF₄(100), one Zr atom takes 2 CH₃CN", "sort": "ligand addition", "process": "A model of a step in thermal atomic layer etching. Materials and reagents are varied systematically, so this pair needn't be a known or workable etch.", "surface": "β-ZrF₄(100). The reacting atom is one of the top Zr atoms, chosen for its low coordination. It starts with 6 F as neighbours, of which 1 F is terminal.", "notation": "Each energy is that of its equation's right side less the left, so it's negative where energy is released. What isn't in square brackets is a gas.", "series": [{"series": "On fluorides and fluorinated surfaces, a metal atom takes 2 CH₃CN", "what_changes": "the surface", "here": "β-ZrF₄(100)"}, {"series": "On β-ZrF₄(100), one Zr atom takes 2 of a neutral base", "what_changes": "the ligand", "here": "CH₃CN"}, {"series": "On β-ZrF₄(100), one Zr atom takes one CH₃CN after another", "what_changes": "their number", "here": 2}], "method": {"slab": "The slab was cut from the crystal, at r²SCAN+rVV10's lattice, as a stoichiometric and nonpolar one whose ending the learned potential PET-MAD chose. Both its sides were relaxed in r²SCAN+rVV10 before its lowest atoms were held. For this record DFT relaxed all but the 54 held atoms of the slab's 160 (Zr₃₂F₁₂₈), in a periodic cell of 12.59 by 12.59 Å at 75° (1.54 nm²) that is 32.5 Å high.", "dft": "Plane-wave PAW DFT in our DFT code, with a cutoff of 570 eV (around which the plane waves fade out), the Γ point alone, Gaussian smearing of 0.02 eV and a dipole correction. Each gas is one molecule in a box, at the same cutoff. Structures were converged on r²SCAN+rVV10's own forces, to 0.03 eV/Å unless a doubt says otherwise, by our optimiser, in which a learned potential only chooses the next point. Each energy is then a single point with a search for lower electronic states, magnetic ones included. The values in HSE06-D3(BJ), rev-vdW-DF2, RPBE and ωB97M-V are such single points on r²SCAN+rVV10's structures, and not those methods' own minima or saddles. RPBE has no dispersion term, so can put a state that dispersion binds, as it does a large adsorbed molecule, far too high.", "search": "Each changed surface was searched with the potential PET-MAD-S 1.6, learned from r²SCAN without spin, with D3(BJ) added, in 144 to 480 relaxations from random starts, short hot dynamics, ligands placed anew and hops of anions. Only forms in which every ligand is whole and bonded to the reacting atom, and no other metal atom has moved by over 1.6 Å, were counted. Those counts include a deeper search, from new starts and with more moves of anions, for the surface with 2 CH₃CN on its Zr atom and the surface without its Zr atom and 4 F. The vacancy was also searched without the limit on moves, which gained 0.1 eV at most. Molecules' shapes and spins were searched with the learned potential OrbMol-v2. DFT relaxed the lowest one or few of each, and its own lowest is given. A lower form may exist.", "crystal": "The bulk crystal is ZrF₄ in the space group C2/c, relaxed in r²SCAN+rVV10, with a 3×3×4 mesh of k-points."}, "known_errors": ["This sort of step hasn't been checked against measurements on surfaces.", "A search with twice the effort and another seed led DFT to a form of one of the changed surfaces over 0.1 eV lower in 11 of 46 repeated cases (by up to 1.33 eV). Those repeats were made without any deeper search. On halides, slabs with 1.5 to 2.1 times the atoms changed 12 cases' energies by 0.076 eV on average (2.1% of their mean size), and by at most 0.22. VASP, on the same structures and where it found the same total moments, changed 26 cases' energies by 0.035 eV on average (1.3% of their mean size), and by at most 0.18. A finer k-mesh changed 24 cases' energies by 0.007 eV on average (0.2% of their mean size), and by at most 0.08.", "With two or more ligands on the atom, one search alone can miss a far lower form. ", "Molecules and crystals passed our check of the changes between like cases, against measured or tabulated enthalpies, which include the vibrations that these energies lack. r²SCAN+rVV10's mean errors, with their shares of the enthalpies' mean size, were 0.17 eV (5%) for 19 sublimations of halides, 0.10 eV (9%) for 13 gaseous dimers and adducts, 0.31 eV (33%) for 9 gas reactions that each exchange two to four F for Cl (half of it from InF₃ alone) and 0.33 eV (35%) for 4 reactions that form gaseous acetylacetonates. In the first two groups its values mostly lie above the enthalpies. On r²SCAN+rVV10's structures the four shares were 4, 8, 50 and 52% in HSE06-D3(BJ); 11, 10, 39 and 46% in rev-vdW-DF2; 43, 42, 41 and 53% in RPBE; 4, 5, 35 and 24% in ωB97M-V.", "Energies are electronic ones, extrapolated to no smearing, with no zero-point, thermal or entropy terms and no spin–orbit coupling. They hold for this slab and coverage, and the slab's size wasn't varied for this case.", "These are differences between minima. No barrier was calculated, nor any decomposition of the ligands, and each gas is the one written molecule, though some would condense or form larger ones."], "values": [{"quantity": "energy to take up the last ligand", "definition": "[the surface with 1 CH₃CN on its Zr atom] + CH₃CN → [the surface with 2 CH₃CN on its Zr atom]", "eV": {"r²SCAN+rVV10": -1.02, "HSE06-D3(BJ)": -0.89, "rev-vdW-DF2": -0.83, "RPBE": 0.02, "ωB97M-V": -1.01}, "agreement": "The 4 methods with dispersion agree on the sign, and span 0.19 eV, or 19% of r²SCAN+rVV10's value."}, {"quantity": "energy for the atom to leave with its ligands", "definition": "[the surface with 2 CH₃CN on its Zr atom] → [the surface without its Zr atom and 4 F] + ZrF₄(CH₃CN)₂", "eV": {"r²SCAN+rVV10": 4.73, "HSE06-D3(BJ)": 4.29, "rev-vdW-DF2": 3.63, "RPBE": 0.57, "ωB97M-V": 4.79}, "agreement": "The 4 methods with dispersion agree on the sign, and span 1.16 eV, or 25% of r²SCAN+rVV10's value. RPBE, without dispersion, has the same sign as r²SCAN+rVV10."}, {"quantity": "energy for the atom to leave as its plain halide", "definition": "[the starting surface] → [the surface without its Zr atom and 4 F] + ZrF₄", "eV": {"r²SCAN+rVV10": 3.45, "HSE06-D3(BJ)": 3.1, "rev-vdW-DF2": 2.56, "RPBE": 0.65, "ωB97M-V": 3.49}, "agreement": "The 4 methods with dispersion agree on the sign, and span 0.93 eV, or 27% of r²SCAN+rVV10's value. RPBE, without dispersion, has the same sign as r²SCAN+rVV10."}, {"quantity": "energy of the whole removal from this site", "definition": "[the starting surface] + 2 CH₃CN → [the surface without its Zr atom and 4 F] + ZrF₄(CH₃CN)₂", "eV": {"r²SCAN+rVV10": 2.14, "HSE06-D3(BJ)": 1.91, "rev-vdW-DF2": 1.45, "RPBE": 0.03, "ωB97M-V": 2.21}, "agreement": "The 4 methods with dispersion agree on the sign, and span 0.76 eV, or 36% of r²SCAN+rVV10's value."}, {"quantity": "energy of the whole removal from the bulk crystal", "definition": "[one Zr atom's share of the bulk crystal] + 2 CH₃CN → ZrF₄(CH₃CN)₂", "eV": {"r²SCAN+rVV10": 1.28, "HSE06-D3(BJ)": 1.1, "rev-vdW-DF2": 0.77, "RPBE": -0.25, "ωB97M-V": 1.34}, "agreement": "The 4 methods with dispersion agree on the sign, and span 0.57 eV, or 45% of r²SCAN+rVV10's value. RPBE, without dispersion, has the opposite sign to r²SCAN+rVV10."}], "states": {"about": "All of these are r²SCAN+rVV10's, unless a key names another method. An atom's number is its place in the cell, and a bonded neighbour is any atom within about 1.3 times the sum of the covalent radii. A slab's gap and edges are those of the whole thin slab at its k-points, surface states and underside included, so they aren't the material's own. Where a molecule has no bound empty level, its LUMO is a state of its box. The dipole is the whole cell's, and is positive where its positive end is on top. Numbers differ from state to state. Positions are those of the reacting atom, its ligands and their bonded neighbours, or of the atoms around a vacancy, with the vacuum along +z.", "each": [{"state": "the starting surface", "formula": "Zr₃₂F₁₂₈", "bonded_neighbours_Å": {"Zr25": "F143 1.87, F133 2.02, F110 2.03, F119 2.04, F124 2.05, F116 2.12"}, "bonds_that_tie_it_to_the_surface_Å": {"Zr25": [2.02, 2.03, 2.04, 2.05, 2.12]}, "bader_charges_e": {"Zr25": 2.88}, "gap_eV": {"r²SCAN+rVV10": 5.56, "HSE06-D3(BJ)": 7.06}, "band_edges_from_the_vacuum_eV": {"r²SCAN+rVV10": {"highest_filled": -10.82, "lowest_empty": -5.26}, "HSE06-D3(BJ)": {"highest_filled": -11.98, "lowest_empty": -4.92}}, "dipole_e_Å": 0.01, "positions_Å": "Zr25 15.18 11.83 17.91; F110 17.09 11.22 18.23; F116 15.98 12.85 16.23; F119 13.26 11.81 17.20; F124 15.23 10.32 16.52; F133 14.82 13.74 18.44; F143 14.66 11.03 19.52"}, {"state": "the surface with 1 CH₃CN on its Zr atom", "formula": "Zr₃₂C₂H₃NF₁₂₈", "other_starts_relaxed_by_dft_lie_higher_by_eV": [0.14], "bonded_neighbours_Å": {"Zr25": "F143 1.88, F133 2.07, F110 2.08, F119 2.09, F124 2.10, F116 2.11, N161 2.32"}, "bonds_that_tie_it_to_the_surface_Å": {"Zr25": [2.07, 2.08, 2.09, 2.1, 2.11]}, "ligands'_bonds_to_metal_atoms_Å": ["CH₃CN: N161–Zr25 2.32"], "rise_from_its_starting_place_Å": 0.01, "bader_charges_e": {"Zr25": 2.89, "N161": -1.42, "sum over the ligands": 0.11}, "gap_eV": {"r²SCAN+rVV10": 5.42, "HSE06-D3(BJ)": 6.65}, "dipole_e_Å": 0.66}, {"state": "the surface with 2 CH₃CN on its Zr atom", "formula": "Zr₃₂C₄H₆N₂F₁₂₈", "other_starts_relaxed_by_dft_lie_higher_by_eV": [0.23, 0.42, 0.48], "bonded_neighbours_Å": {"Zr25": "F143 1.90, F110 2.09, F119 2.09, F133 2.12, F116 2.16, F124 2.19, N167 2.37, N161 2.38"}, "bonds_that_tie_it_to_the_surface_Å": {"Zr25": [2.09, 2.09, 2.12, 2.16, 2.19]}, "ligands'_bonds_to_metal_atoms_Å": ["CH₃CN: N161–Zr25 2.38", "CH₃CN: N167–Zr25 2.37"], "rise_from_its_starting_place_Å": 0.11, "bader_charges_e": {"Zr25": 2.89, "N161": -1.39, "N167": -1.38, "sum over the ligands": 0.19}, "gap_eV": {"r²SCAN+rVV10": 4.99, "HSE06-D3(BJ)": 6.2}, "band_edges_from_the_vacuum_eV": {"r²SCAN+rVV10": {"highest_filled": -9.0, "lowest_empty": -4.0}, "HSE06-D3(BJ)": {"highest_filled": -9.86, "lowest_empty": -3.66}}, "dipole_e_Å": 1.08, "positions_Å": "Zr25 15.20 11.87 18.01; F110 17.03 10.89 18.27; F116 15.97 12.87 16.27; F119 13.25 11.60 17.31; F124 15.29 10.44 16.35; F133 14.23 13.74 18.02; F143 14.84 12.03 19.87; N161 16.78 13.46 18.80; C162 17.33 14.13 19.55; C163 17.99 14.96 20.52; H164 18.87 15.43 20.07; H165 18.30 14.35 21.36; H166 17.29 15.73 20.85; N167 14.64 9.71 18.84; C168 14.69 8.81 19.55; C169 14.79 7.70 20.46; H170 14.43 6.80 19.97; H171 15.84 7.57 20.72; H172 14.19 7.91 21.34"}, {"state": "CH₃CN", "formula": "C₂H₃N", "bader_charges_e": {"N1": -1.26}}, {"state": "the surface without its Zr atom and 4 F", "formula": "Zr₃₁F₁₂₄", "other_starts_relaxed_by_dft_lie_higher_by_eV": [0.0, 0.06, 0.11, 0.2], "bonded_neighbours_Å": {"F121": "Zr27 1.91", "F129": "Zr24 1.89", "F109": "Zr21 1.89", "Zr24": "F139 1.89, F129 1.89, F114 2.02, F115 2.12, F140 2.15, F120 2.17", "Zr21": "F109 1.89, F137 1.89, F138 2.05, F110 2.08, F112 2.13, F124 2.15", "Zr23": "F144 1.86, F111 2.04, F113 2.07, F116 2.07, F132 2.08, F123 2.09", "Zr26": "F89 2.03, F69 2.04, F120 2.05, F91 2.05, F67 2.09, F131 2.10, F128 2.11", "F116": "Zr23 2.07, Zr7 2.21"}, "gap_eV": {"r²SCAN+rVV10": 5.34, "HSE06-D3(BJ)": 6.87}, "dipole_e_Å": -0.05, "positions_Å": "Zr21 18.72 9.60 18.00; Zr23 11.12 11.19 16.97; Zr24 13.94 15.61 17.89; Zr26 16.74 14.57 15.05; F109 17.22 10.01 19.06; F116 12.07 10.85 15.17; F121 15.20 10.43 16.27; F129 13.27 13.93 18.42"}, {"state": "ZrF₄(CH₃CN)₂", "formula": "ZrC₄H₆N₂F₄", "bonded_neighbours_Å": {"Zr1": "F4 1.92, F3 1.92, F2 1.95, F5 1.95, N12 2.46, N6 2.46"}, "bader_charges_e": {"Zr1": 2.79, "F2": -0.73, "F3": -0.71, "F4": -0.71, "F5": -0.73, "N6": -1.33, "N12": -1.33}, "homo_lumo_gap_eV": {"r²SCAN+rVV10": 6.72, "HSE06-D3(BJ)": 8.17}, "positions_Å": "Zr1 10.58 11.13 9.68; F2 9.01 11.17 10.83; F3 10.18 12.52 8.42; F4 11.89 12.02 10.77; F5 11.69 9.94 8.61; N6 10.98 9.24 11.20; C7 11.27 8.45 11.98; C8 11.64 7.46 12.96; H9 12.69 7.59 13.23; H10 11.02 7.57 13.85; H11 11.50 6.46 12.55; N12 8.93 9.84 8.39; C13 8.14 9.36 7.71; C14 7.16 8.75 6.85; H15 6.78 9.49 6.15; H16 6.32 8.37 7.45; H17 7.60 7.93 6.30"}, {"state": "ZrF₄", "formula": "ZrF₄", "bonded_neighbours_Å": {"Zr1": "F5 1.90, F3 1.90, F2 1.90, F4 1.90"}, "bader_charges_e": {"Zr1": 2.75, "F5": -0.69}}]}, "run_times": ["r²SCAN+rVV10 relaxation in our DFT code, with the learned potential PET-MAD choosing the steps, 17 runs (155 to 172 atoms): 52 to 309 s each on 16 vCPUs (AMD EPYC, Intel Xeon).", "r²SCAN+rVV10 single point in our DFT code, with a search for lower electronic states, 17 runs (155 to 172 atoms): 105 to 971 s each on 16 vCPUs (AMD EPYC, AMD EPYC 9755, Intel Xeon, Intel Xeon 6975P-C).", "search for low forms with the learned potential PET-MAD and D3(BJ), 5 runs (155 to 172 atoms): 2,360 to 6,014 s each on 16 vCPUs (AMD EPYC, Intel Xeon).", "search for low forms with the learned potential PET-MAD and D3(BJ), 3 runs (155 to 160 atoms): 2,904 to 3,748 s each on 32 vCPUs (AMD EPYC).", "rev-vdW-DF2 single point in our DFT code, with a search for lower electronic states, 5 runs (155 to 172 atoms): 51 to 209 s each on 16 vCPUs (AMD EPYC, Intel Xeon).", "RPBE single point in our DFT code, with a search for lower electronic states, 5 runs (155 to 172 atoms): 42 to 76 s each on 16 vCPUs (AMD EPYC).", "HSE06-D3(BJ) single point in our DFT code, with a search for lower electronic states, 2 runs (155 to 160 atoms): 21 to 23 s each on one H200.", "ωB97M-V single point in our DFT code, with a search for lower electronic states (160 atoms): 59 s on one H200.", "HSE06-D3(BJ) single point in our DFT code, with a search for lower electronic states, 3 runs (155 to 172 atoms): 22 to 29 s each on one H100.", "ωB97M-V single point in our DFT code, with a search for lower electronic states, 4 runs (155 to 172 atoms): 62 to 82 s each on one H100.", "search for a molecule's low forms with the learned potential OrbMol-v2, 3 runs (5 to 17 atoms): 13 to 50 s each on 8 vCPUs (AMD EPYC, Intel Xeon).", "r²SCAN+rVV10 relaxation of a molecule in our DFT code, with the learned potential OrbMol-v2 choosing the steps, 3 runs (5 to 17 atoms): 17 to 52 s each on 16 vCPUs (AMD EPYC).", "r²SCAN+rVV10 single point of a molecule in our DFT code, with a search for lower electronic states, 2 runs (5 to 6 atoms): 44 to 62 s each on 8 vCPUs (AMD EPYC, Intel Xeon).", "rev-vdW-DF2 single point of a molecule in our DFT code, with a search for lower electronic states, 2 runs (5 to 6 atoms): 20 to 24 s each on 8 vCPUs (AMD EPYC).", "RPBE single point of a molecule in our DFT code, with a search for lower electronic states, 2 runs (5 to 6 atoms): 12 s each on 8 vCPUs (AMD EPYC).", "HSE06-D3(BJ) single point of a molecule in our DFT code, with a search for lower electronic states (6 atoms): 26 s on 8 vCPUs (AMD EPYC).", "a run of our DFT code that needed more memory (6 atoms): 226 s on 8 vCPUs (Intel Xeon).", "ωB97M-V single point of a molecule in our DFT code, with a search for lower electronic states (6 atoms): 77 s on 16 vCPUs (AMD EPYC).", "r²SCAN+rVV10 single point of a molecule in our DFT code, with a search for lower electronic states (17 atoms): 392 s on 16 vCPUs (Intel Xeon).", "rev-vdW-DF2 single point of a molecule in our DFT code, with a search for lower electronic states (17 atoms): 43 s on 16 vCPUs (AMD EPYC).", "RPBE single point of a molecule in our DFT code, with a search for lower electronic states (17 atoms): 23 s on 16 vCPUs (Intel Xeon 6975P-C).", "HSE06-D3(BJ) single point of a molecule in our DFT code, with a search for lower electronic states (17 atoms): 11 s on one H100.", "ωB97M-V single point of a molecule in our DFT code, with a search for lower electronic states (17 atoms): 29 s on one H100.", "HSE06-D3(BJ) single point of a molecule in our DFT code, with a search for lower electronic states (5 atoms): 12 s on one H200.", "ωB97M-V single point of a molecule in our DFT code, with a search for lower electronic states (5 atoms): 14 s on one H200.", "r²SCAN+rVV10 single point of the bulk crystal in our DFT code, with a search for lower electronic states (30 atoms): 18 s on 16 vCPUs (AMD EPYC).", "rev-vdW-DF2 single point of the bulk crystal in our DFT code, with a search for lower electronic states (30 atoms): 11 s on 16 vCPUs (AMD EPYC).", "RPBE single point of the bulk crystal in our DFT code, with a search for lower electronic states (30 atoms): 10 s on 16 vCPUs (AMD EPYC).", "HSE06-D3(BJ) single point of the bulk crystal in our DFT code, with a search for lower electronic states (30 atoms): 23 s on one H200.", "ωB97M-V single point of the bulk crystal in our DFT code, with a search for lower electronic states (30 atoms): 36 s on one H200."]}